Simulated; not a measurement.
{"guest": "Ge", "face": "Ru(10-11)", "about": "Ge in place of Ru, from the face inwards. That bears on whether it gathers at the face of a growing film of Ru, or is buried in it. The face was cut from the crystal with a = 2.71, c = 4.28 Å.", "method": "Plane-wave PAW DFT in VASP 6.6.1, with its usual datasets at 450 eV. rev-vdW-DF2 made the structures, from the proposals of the learned potential PET-MAD. RPBE, BEEF-vdW and r²SCAN+rVV10 are single points on those, with all lengths scaled to each one's own lattice. The face is an ideal one, in a small cell with no other defect, and energies are electronic unless they say otherwise. The slab is Ru60, 10.5 Å thick with its lowest 20 atoms held, in a cell of 0.66 nm² by 24.1 Å. Its k-mesh is 3×3 for structures and 4×4 shifted for energies, which are extrapolated from a Gaussian smearing of 0.2 eV, and have a dipole correction. The slab's runs have no spin, and each state was tested for a magnet from one start in rev-vdW-DF2. Against rev-vdW-DF2's, lengths are +0.9% in RPBE, +0.8% in BEEF-vdW, -0.3% in r²SCAN+rVV10. The guest is counted from solid Ge, and the atom that it replaces from solid Ru.", "search": "One Ru atom was replaced in each of 4 of its planes. At each site, PET-MAD relaxed 32 starts up to 1.5 Å off the site, and DFT the lowest one or two that stayed within 2.4 Å of it and left the other atoms on theirs. Any structure in which whole planes of the film had slid was set aside, even if lower, since these values are for the unfaulted film. The guest may be lower between the atoms, on top of the face, or where a neighbour has filled the site, none of which is sought here, and nor is any barrier.", "known_errors": ["Our check against measurements, mostly quoted ones, had only lone atoms in pure metals, with no halogen and only two on a lattice site. It added the interstitials' zero-point energies. For the deepest H's energy against the enthalpy of solution in the bulk, in 14 cases (H), rev-vdW-DF2 was off by a mean 0.11 eV (24% of their mean size), and by 21% in the changes between them, which met our mark. The first figure is 42% in RPBE, 52% in BEEF-vdW and 23% in r²SCAN+rVV10. For the face's state against the deepest, beside the enthalpy of segregation, in 15 cases (C, S, Si and H), rev-vdW-DF2 was off by a mean 0.29 eV (23% of their mean size), and by 56% in the changes between them, which missed our mark. The first figure is 25% in RPBE, 25% in BEEF-vdW and 30% in r²SCAN+rVV10. Those on a lattice site were off by 0.70 eV (50%) and 0.75 eV (79%), against measurements that we had marked beforehand as weak.", "In random samples, the differences between a case's states and tops moved by a mean 0.01 eV (1% of their mean size) and at most 0.10 eV, in 174 cases, with two more k-points each way in rev-vdW-DF2. Lone atoms' formation energies then moved by a mean 0.01 eV (1% of their mean size) and at most 0.14 eV, in 171 cases. The Bader charges' grid wasn't tested.", "Our DFT code, a second code with its own datasets, differed on the energies between states and tops by a mean 0.02 eV (1% of their mean size) and at most 0.14 eV, in 122 cases, and in r²SCAN+rVV10 by a mean 0.02 eV (1% of their mean size) and at most 0.15 eV, in 122 cases. It didn't repeat the formation energies.", "On lattice sites, a larger slab moved those differences in rev-vdW-DF2 by a mean 0.11 eV (13% of their mean size) and at most 0.53 eV, in 18 cases, and the formation energies by a mean 0.09 eV (5% of their mean size) and at most 0.59 eV, in 20 cases.", "Between the atoms, a larger slab moved those differences in rev-vdW-DF2 by a mean 0.08 eV (4% of their mean size) and at most 0.37 eV, in 9 cases, and the formation energies by a mean 0.05 eV (4% of their mean size) and at most 0.20 eV, in 9 cases.", "With three times the starts, on the same potential, 1 of 119 states and 1 of 15 tops were new or over 0.05 eV lower."], "sites": [{"site_under_the_outermost_atoms_Å": 0.0, "the_guest_lies": "in the site", "formation_energy_eV": {"rev-vdW-DF2": -1.72, "RPBE": -1.58, "BEEF-vdW": -1.63, "r²SCAN+rVV10": -1.83, "range": "0.25 eV, 15% of their mean size", "signs": "agree"}, "energy_over_that_at_4.4_Å_eV": {"rev-vdW-DF2": -2.0, "RPBE": -1.83, "BEEF-vdW": -1.83, "r²SCAN+rVV10": -2.02, "range": "0.19 eV, 10% of their mean size", "signs": "agree"}, "in_rev-vdW-DF2": {"move_off_the_site_Å": 0.16, "height_over_the_clean_face's_outermost_atoms_Å": 0.14, "nearest_neighbours_Å": {"Ru": [2.64, 2.68, 2.68, 2.72, 2.72, 2.74, 2.75, 2.75]}, "bader_charge_e": 0.09, "largest_move_of_a_film_atom_Å": 0.05, "it_and_its_neighbours_Å": "Ge 0.00 0.00 0.14; Ru 1.52 2.12 -0.26; Ru -2.43 -1.05 -0.29; Ru -0.23 -2.64 -0.29; Ru -2.23 1.54 0.01; Ru 2.17 -1.62 0.01; Ru -0.70 -0.98 -2.32; Ru 1.74 0.07 -1.99; Ru -0.49 1.67 -1.99"}}, {"site_under_the_outermost_atoms_Å": 0.3, "the_guest_lies": "in the site", "formation_energy_eV": {"rev-vdW-DF2": -1.4, "RPBE": -1.29, "BEEF-vdW": -1.34, "r²SCAN+rVV10": -1.51, "range": "0.22 eV, 16% of their mean size", "signs": "agree"}, "energy_over_that_at_4.4_Å_eV": {"rev-vdW-DF2": -1.68, "RPBE": -1.54, "BEEF-vdW": -1.54, "r²SCAN+rVV10": -1.7, "range": "0.16 eV, 10% of their mean size", "signs": "agree"}, "in_rev-vdW-DF2": {"move_off_the_site_Å": 0.22, "height_over_the_clean_face's_outermost_atoms_Å": -0.08, "nearest_neighbours_Å": {"Ru": [2.63, 2.64, 2.64, 2.71, 2.71, 2.77, 2.77, 2.86, 2.86]}, "bader_charge_e": 0.12, "largest_move_of_a_film_atom_Å": 0.07, "it_and_its_neighbours_Å": "Ge 0.00 0.00 -0.08; Ru -1.54 -2.13 0.00; Ru 2.40 1.11 0.00; Ru 0.29 2.63 0.00; Ru 2.23 -1.53 -0.27; Ru -2.16 1.63 -0.27; Ru 0.22 -2.01 -1.97; Ru -1.97 -0.43 -1.97; Ru 1.77 0.16 -2.31; Ru -0.41 1.72 -2.31"}}, {"site_under_the_outermost_atoms_Å": 2.3, "the_guest_lies": "in the site", "formation_energy_eV": {"rev-vdW-DF2": 0.46, "RPBE": 0.43, "BEEF-vdW": 0.37, "r²SCAN+rVV10": 0.36, "range": "0.10 eV, 25% of their mean size", "signs": "agree"}, "energy_over_that_at_4.4_Å_eV": {"rev-vdW-DF2": 0.18, "RPBE": 0.18, "BEEF-vdW": 0.16, "r²SCAN+rVV10": 0.18, "range": "0.02 eV, 11% of their mean size", "signs": "agree"}, "in_rev-vdW-DF2": {"move_off_the_site_Å": 0.03, "height_over_the_clean_face's_outermost_atoms_Å": -2.3, "nearest_neighbours_Å": {"Ru": [2.61, 2.65, 2.65, 2.66, 2.66, 2.67, 2.68, 2.68, 2.74, 2.74, 2.74, 2.74]}, "bader_charge_e": 0.33, "largest_move_of_a_film_atom_Å": 0.05, "it_and_its_neighbours_Å": "Ge 0.00 0.00 -2.30; Ru 0.68 0.95 0.03; Ru 0.50 -1.65 -0.29; Ru -1.72 -0.05 -0.29; Ru 0.24 -2.00 -4.04; Ru -1.97 -0.41 -4.04; Ru -1.55 -2.15 -1.96; Ru 0.24 2.65 -1.94; Ru 2.43 1.07 -1.94; Ru 2.23 -1.58 -2.27; Ru -2.21 1.62 -2.27; Ru 1.78 0.15 -4.38; Ru -0.42 1.74 -4.38"}}, {"site_under_the_outermost_atoms_Å": 4.4, "the_guest_lies": "in the site", "formation_energy_eV": {"rev-vdW-DF2": 0.28, "RPBE": 0.24, "BEEF-vdW": 0.2, "r²SCAN+rVV10": 0.18, "range": "0.10 eV, 44% of their mean size", "signs": "agree"}, "in_rev-vdW-DF2": {"move_off_the_site_Å": 0.01, "height_over_the_clean_face's_outermost_atoms_Å": -4.37, "nearest_neighbours_Å": {"Ru": [2.66, 2.66, 2.67, 2.67, 2.67, 2.69, 2.72, 2.72, 2.74, 2.74, 2.77, 2.77]}, "bader_charge_e": 0.24, "largest_move_of_a_film_atom_Å": 0.05, "it_and_its_neighbours_Å": "Ge 0.00 0.00 -4.37; Ru 2.42 1.04 -4.01; Ru 0.22 2.63 -4.01; Ru -1.99 -0.45 -6.08; Ru 0.21 -2.03 -6.08; Ru -1.55 -2.15 -4.03; Ru 0.66 0.91 -1.93; Ru 1.76 0.12 -6.44; Ru -0.44 1.71 -6.44; Ru 2.21 -1.61 -4.36; Ru -2.23 1.59 -4.36; Ru -1.78 -0.13 -2.25; Ru 0.44 -1.73 -2.25"}}], "run_times": ["rev-vdW-DF2 single points on a crystal at several volumes in VASP, 2 runs (2 atoms): 370 to 756 s each on 16 vCPUs (AMD EPYC).", "RPBE single points on a crystal at several volumes in VASP, 2 runs (2 atoms): 40 to 45 s each on 16 vCPUs (AMD EPYC).", "BEEF-vdW single points on a crystal at several volumes in VASP, 2 runs (2 atoms): 384 to 414 s each on 16 vCPUs (AMD EPYC).", "r²SCAN+rVV10 single points on a crystal at several volumes in VASP, 2 runs (2 atoms): 132 to 207 s each on 16 vCPUs (AMD EPYC).", "a search with the learned potential PET-MAD, 5 runs (60 atoms): 32 to 67 s each on 16 vCPUs (AMD EPYC, Intel Xeon).", "rev-vdW-DF2 relaxation of a slab in VASP, with the learned potential PET-MAD choosing the steps, 6 runs (60 atoms): 869 to 1,533 s each on 16 vCPUs (AMD EPYC, Intel Xeon).", "rev-vdW-DF2 single point on a slab in VASP, with Bader's charges by critic2, 5 runs (60 atoms): 1,082 to 1,385 s each on 16 vCPUs (AMD EPYC, Intel Xeon).", "RPBE, BEEF-vdW and r²SCAN+rVV10 single points on a slab in VASP, 5 runs (60 atoms): 4,067 to 4,696 s each on 16 vCPUs (AMD EPYC, Intel Xeon).", "rev-vdW-DF2 test for spin in VASP, 5 runs (60 atoms): 2,105 to 4,431 s each on 16 vCPUs (AMD EPYC, Intel Xeon)."]}